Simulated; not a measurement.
{"formula": "K4Au7Ge2", "space_group": "R-3m", "property": "Bader charges", "method": {"name": "r²SCAN, with Bader's analysis of the density", "program": "our DFT code", "known_error": "In our tests on over 100 crystals, our DFT code's and VASP's mean charges of an element differed by 0.01 e in the median, and by about 0.3 e at most, in perchlorates, where our DFT code's match a calculation with all the electrons."}, "notes": ["Sites are numbered by element in the order of the structure's list, and are given only where an element's atoms differ by 0.05 e or more.", "A Bader charge is not an oxidation state: in a salt it's usually smaller, and in an alloy it also counts how the atoms share the space.", "Our own script averages the atoms' charges, and gives any maximum of the density on a bond between two like atoms of a non-metal or metalloid to those atoms.", "Electrons between the atoms, as in an electride, count as an atom's unless the density has a maximum there.", "The values leave out spin–orbit coupling."], "structure": {"cell": {"a": 6.511, "c": 28.017}, "sites": [["K", "6c", 0, 0, 0.1894], ["K", "6c", 0, 0, 0.3171], ["Au", "3a", 0, 0, 0], ["Au", "18h", 0.1426, 0.8574, 0.0804], ["Ge", "6c", 0, 0, 0.455]], "relaxed_in": "r²SCAN", "starting_structure": "a measured one from the Crystallography Open Database"}, "values": {"mean_charges_e": {"K": 0.8, "Au": -0.53, "Ge": 0.26}, "charges_of_unlike_sites_e": {"Au1": -0.37, "Au2": -0.56}, "mean_basin_volumes_Å3": {"K": 22.1, "Au": 30.3, "Ge": 21.1}}, "ground_state": {"method": "r²SCAN", "program": "our DFT code", "energy_above_hull_meV_per_atom": 0, "magnetic_order": "none"}, "run_times": {"this_property": ["Our DFT code, r²SCAN single point with Bader charges (13 atoms, 320 k-points): 12 s on 16 vCPUs (AMD EPYC)."]}}